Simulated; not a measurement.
{"formula": "AlVO4", "space_group": "Cmcm", "property": "effective masses", "method": {"name": "r²SCAN without spin–orbit coupling or phonons, as the bare bands' conductivity masses, averaged over each edge's carriers at 300 K", "program": "The DFT code and BoltzTraP2 26.3.1"}, "notes": ["A carrier's mass is the harmonic mean over directions.", "The distance to the next band is the least at one k-point, among the states within 0.1 eV of the edge.", "The remaining notes are on the crystal's structure and ground state.", "In our tests on thirteen oxides of pentavalent V, the gap in r²SCAN was from 13% narrower than the measured one to 30% wider, and more often wider."], "caution": "Some of these results are doubtful; see the notes after them.", "structure": {"cell": {"a": 5.497, "b": 8.067, "c": 5.822}, "sites": [["Al", "4a", 0, 0, 0], ["V", "4c", 0, 0.3578, 0.25], ["O", "8f", 0, 0.2334, 0.0257], ["O", "8g", 0.2286, 0.9807, 0.25]], "relaxed_in": "r²SCAN", "starting_structure": "a calculated one from the Alexandria database"}, "values": {"electron_mass_mₑ": 4.9, "electron_masses_by_direction_mₑ": {"along a": 3.8, "along b": 4.1, "along c": 9.4}, "electron_density_of_states_mass_mₑ": 9.3, "effective_density_of_conduction_states_at_300_K_per_cm3": 7.1e+20, "conduction_bottom_at": "Γ", "distance_to_the_next_conduction_band_eV": 0.0, "hole_mass_mₑ": 2.1, "hole_masses_by_direction_mₑ": {"along a": 1.4, "along b": 2.5, "along c": 3.4}, "hole_density_of_states_mass_mₑ": 2.2, "effective_density_of_valence_states_at_300_K_per_cm3": 7.9e+19, "valence_top_at": "Γ", "distance_to_the_next_valence_band_eV": 0.38}, "ground_state": {"method": "r²SCAN", "program": "dft", "energy_above_hull_meV_per_atom": 21, "magnetic_order": "none"}, "notes_on_the_results": {"notes": ["Two bands meet at the conduction bottom.", "The remaining notes are on the crystal's structure and ground state.", "The crystal lies 21 meV per atom above another structure of this formula, one from the Materials Project in space group P-1."], "on_the_method": {"known_error": "We have no test on bands as narrow as its electrons', whose masses depend strongly on the functional, and whose real carriers often hop as small polarons, while in our tests the holes' masses of nine semiconductors were 13% off HSE06's."}}, "run_times": {"this_property": ["r²SCAN single point with band energies, 2 runs (12 atoms, 72 k-points): 7 s (bands at 1 k-point) and 9 s (bands at 80 k-points) on 4 vCPUs (AMD EPYC).", "r²SCAN single point with band energies, 4 runs (12 atoms, 72 k-points): from 7 s (bands at 253 k-points) to 8 s (bands at 320 k-points) on 16 vCPUs (AMD EPYC), summing to 30 s.", "BoltzTraP2, band interpolation and Boltzmann transport (12 atoms, 6 bands, 590 irreducible k-points): 7 s on 4 vCPUs (Intel Xeon).", "Together these used 9.5 vCPU-minutes."]}}